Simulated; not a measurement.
{"formula": "Mg3FeO4", "space_group": "P-1", "property": "magnetic ground state among collinear orders", "method": {"name": "r²SCAN+U (U = 2.5 eV on Fe)", "program": "dft", "known_error": "On oxides and halides with a U in our tests, it told rightly whether a magnet has a net moment or is an antiferromagnet in 158 of 184, missed measured ordered moments by 0.3 μB on average, and gave an order to 10 of 11 that really have none. Its competing phases and elements may have used any of our builds. Put on one zero, their energies agreed within 0.13 meV per atom in nine of ten, but about one magnetic run in fifty ended in another state."}, "notes": ["The moments are spins alone, and a site's is that within a sphere whose radius is about 0.4 of its atom's shortest bond.", "A label such as O3 counts that element's sites, in the structure's order.", "In our tests on oxides, the gap in r²SCAN with a U missed measured ones by 0.5 eV on average, and was about as often too wide as too narrow.", "With a U, an order of the d orbitals can distort a crystal far more than it really does."], "caution": "Some of these results are doubtful; see the notes after them.", "structure": {"cell": {"a": 2.995, "b": 4.239, "c": 6.015, "alpha": 90.36, "beta": 90.79, "gamma": 90.31}, "sites": [["Mg", "1a", 0, 0, 0], ["Mg", "2i", 0.4996, 0.5022, 0.2481], ["Fe", "1b", 0, 0, 0.5], ["O", "1c", 0, 0.5, 0], ["O", "1g", 0, 0.5, 0.5], ["O", "2i", 0.4896, 0.9971, 0.7593]], "relaxed_in": "r²SCAN+U (U = 2.5 eV on Fe)", "starting_structure": "a calculated one from the Open Quantum Materials Database"}, "values": {"magnetic_order": "antiferromagnetic", "kind_of_order_is_decided_in_this_method": true, "net_moment_μB_per_formula_unit": 0.0, "site_moments_μB": {"Fe": [3.45, -3.45], "O3": [0.08, -0.08]}, "list_of_orders": [{"order": "the ground state's order (spins opposed in none of the Fe–Fe pairs at 3.00 Å, all at 4.24 Å, none at 5.99 Å and all at 6.02 Å)", "energy_meV_per_magnetic_atom": -27}, {"order": "spins opposed in none of the Fe–Fe pairs at 3.00 Å, all at 4.24 Å, none at 5.99 Å and none at 6.02 Å", "energy_meV_per_magnetic_atom": -27}, {"order": "spins opposed in all of the Fe–Fe pairs at 3.00 Å, all at 4.24 Å, none at 5.99 Å and all at 6.02 Å", "energy_meV_per_magnetic_atom": -15.6}, {"order": "spins opposed in all of the Fe–Fe pairs at 3.00 Å, all at 4.24 Å, none at 5.99 Å and none at 6.02 Å", "energy_meV_per_magnetic_atom": -15.3}, {"order": "parallel spins", "energy_meV_per_magnetic_atom": 0}]}, "ground_state": {"method": "r²SCAN+U", "program": "dft", "energy_above_hull_meV_per_atom": 14}, "notes_on_the_results": {"notes": ["By their coarse meshes of k-points, the list's energies can be several meV off.", "The crystal's structure is within 0.1 Å of space group P2/m.", "The crystal's relaxation began in space group Pmmm with 8 atoms in the primitive cell, and didn't keep that symmetry.", "The lowest calculated mixture of competing phases rests on the fitted energy of Fe, with which that metal's compounds are usually off by 0.1 eV for each of its atoms, and seldom by over 0.3. Alloys and other metal-rich compounds of Fe are left out in r²SCAN+U, and one of them might lower the mixture.", "Spins are parallel out to 3.00 Å, and opposed in all of the Fe–Fe pairs at 4.24 Å and in all at 5.18 Å. The spins form alternating (0 1 −1) layers, 3.5 Å apart. The pairs that O bridges at over 140° are Fe–O–Fe at 4.24 Å (180°), all opposed.", "This is the lowest state found from ten collinear starts. The list's distances and energies, per Fe, are from rougher runs with fewer k-points, on the structure relaxed from parallel spins. With the two compared states relaxed and with the full k-points, this state lies 28 meV per Fe below parallel spins. The list leaves out further states, from −1.0 up.", "The electrons with a U may settle in several states, and this is the lowest that a search found in this cell. The orbitals with a U have less symmetry than the starting structure, and the atoms were free to follow. A run that starts from free atoms' orbitals, with high parallel spins, ends instead in a metal. That lies 69 meV per atom above the lowest state that a search of the orbitals finds, with both on a starting guess that a learned potential had relaxed and DFT hadn't."]}}